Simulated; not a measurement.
{"formula": "AgIn3Ga", "space_group": "Cmce", "property": "plasma frequency and Fermi velocity", "method": {"name": "r²SCAN", "program": "The DFT code and BoltzTraP2 26.3.1", "known_error": "In our tests on 28 metals, its plasma frequencies missed the measured ones by 13% in the median and were mostly too high, most of all in the magnets Fe and FeSn, at 1.7 and 2.6 times the measured."}, "notes": ["BoltzTraP2 interpolated the bands from 3912 irreducible k-points. The sums over the Fermi surface are at 300 K, without spin–orbit coupling. The plasma frequency is Drude's, unscreened. All electrons are taken to have one mean free path λ, which isn't calculated. Correlations that make electrons heavier are left out."], "values": {"plasma_frequency_eV": 5.51, "rms_fermi_velocity_1e5_m_per_s": 8.58, "resistivity_times_mean_free_path_1e-16_ohm_m2": 15.1, "lowest_plasma_frequency_eV": 5.13, "highest_plasma_frequency_eV": 5.83, "resistivity_times_mean_free_path_along_best_axis_1e-16_ohm_m2": 13.5, "resistivity_times_mean_free_path_along_worst_axis_1e-16_ohm_m2": 17.4}, "structure": {"cell": {"a": 17.094, "b": 9.443, "c": 5.713}, "sites": [["Ag", "8e", 0.25, 0.2517, 0.25], ["In", "8d", 0.1817, 0, 0], ["In", "16g", 0.1059, 0.1572, 0.5091], ["Ga", "8f", 0, 0.1165, 0.1131]], "relaxed_in": "r²SCAN", "starting_structure": "a calculated one from the Alexandria database"}, "ground_state": {"method": "r²SCAN", "program": "dft", "energy_above_hull_meV_per_atom": 75, "magnetic_order": "none"}, "notes_on_the_results": {"notes": ["The plasma frequency is 5.83 eV along b, 5.54 along c and 5.13 along a, with a root mean square of 5.51. On their own k-mesh, these sums have 0.36 states per eV and atom at the Fermi level.", "The resistivity times λ is 13.5 × 10⁻¹⁶ Ω m² along b, 14.7 along c and 17.4 along a, with a harmonic mean of 15.1."]}, "run_times": {"this_property": ["r²SCAN single point with band energies, 15 runs (20 atoms, 120 k-points): from 26 s (bands at 36 k-points) to 4.1 min (bands at 978 k-points) on 16 vCPUs, summing to 23 min.", "BoltzTraP2, band interpolation and Boltzmann transport, 5 runs (20 atoms, 9 bands): from 4 s (36 irreducible k-points) to 20 s (1,439 irreducible k-points) on 4 vCPUs (AMD EPYC), summing to 48 s.", "BoltzTraP2, band interpolation and Boltzmann transport (20 atoms, 9 bands, 3,912 irreducible k-points): 61 s on 32 vCPUs (Intel Xeon).", "Together these used 6.8 vCPU-hours."]}}